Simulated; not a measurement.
{"series": "Sn in place of Zn at the dislocations of ZnSe", "what_changes": "the dislocation", "about": "These values are gathered from the members' own records, and the series may have further members that aren't given here. A pair of members is compared in the methods that have both. The methods disagree on it if two put it in opposite orders, each by more than any stated margin, and it's otherwise too close to tell if one is within that margin. Signs are counted likewise. A percentage is null where the mean size is within the margin. Agreement between methods doesn't show that they're right.", "quantities": [{"quantity": "the binding energy at the best place found, with the Fermi level at mid-gap unless a note says otherwise, in eV (positive for attraction)", "methods_and_checks": ["Plane-wave PAW DFT, on periodic arrays of dislocations 1 to 4 nm apart. r²SCAN relaxed the structures, and the other methods are single points. This kind of calculation missed its small check against measurements. In Si, r²SCAN binds neutral O 44% and neutral B 90% more strongly than measured, and neutral Au 53% more weakly, though measurements average over sites. A weaker check of sites, mostly against images of nitride alloys, passed with 9 of 10: in eight cases in GaN, AlN and diamond (four from one experiment) r²SCAN puts the solute on the observed side of the core, as its size alone would, and in GaN it picks the dislocation that gathers more Al, but not the one that gathers more Mg. Binding energies in other hosts, and the charge levels, are unchecked."], "members": [{"member": "30° Shockley partial (Se core)", "note": "Its charge is +2 at the core and +1 in the perfect crystal. Its record lists doubts."}, {"member": "30° Shockley partial (Zn core)", "note": "Its charge is 0 at the core and +1 in the perfect crystal.", "r²SCAN": 1.3, "HSE06": 1.26, "dielectric-dependent r²SCAN hybrid": 1.32}, {"member": "perfect screw dislocation (glide set)", "note": "Its charge is 0 at the core and +1 in the perfect crystal.", "r²SCAN": 1.39, "HSE06": 1.33}]}]}